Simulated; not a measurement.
{"formula": "AgInP2Se6", "space_group": "P-31c", "property": "spin–orbit splittings at the band edges", "method": {"name": "r²SCAN with spin–orbit coupling", "program": "dft", "known_error": "In our tests on 11 semiconductors with no atom heavier than tellurium, r²SCAN's split-off energies were typically 5% under the measured ones (in Carrier and Wei, arXiv:cond-mat/0403409), while its gaps are usually too narrow, and its spin splittings have had only one test against measurement (Sakano et al., arXiv:1205.3005)."}, "notes": ["The bands, and so the gap, were made self-consistent with spin–orbit coupling, with no atom moved.", "The crystal has an inversion, which with time reversal keeps every level twofold, so no band's spins are split.", "Coordinates of k are in the reciprocal axes of the conventional cell.", "The remaining notes are on the crystal's structure and ground state.", "r²SCAN+rVV10 puts Cu's and Ag's filled d levels too high, so such a compound's gap is typically 0.6 to 1.1 eV too narrow, and can close."], "values": {"r²SCAN_gap_without_the_coupling_eV": 0.95, "r²SCAN_gap_with_the_coupling_eV": 0.93, "valence_top_at": "near k = (0.67, −0.33, 0.33)", "conduction_bottom_at": "Γ", "valence_spin_splitting_meV": 0, "valence_spin_splitting_coefficient_α_eV_Å": 0, "conduction_spin_splitting_meV": 0, "conduction_spin_splitting_coefficient_α_eV_Å": 0}, "structure": {"cell": {"a": 6.492, "c": 13.416}, "sites": [["Ag", "2c", "1/3", "2/3", 0.25], ["In", "2a", 0, 0, 0.25], ["P", "4f", "1/3", "2/3", 0.6656], ["Se", "12i", 0.0159, 0.3373, 0.6183]], "relaxed_in": "r²SCAN+rVV10", "starting_structure": "a measured one from the Crystallography Open Database"}, "ground_state": {"method": "r²SCAN+rVV10", "program": "dft", "energy_above_hull_meV_per_atom": 0, "magnetic_order": "none"}, "notes_on_the_results": {"notes": ["Without the coupling, neither edge is a threefold level that lies clear of the other bands, so no split-off energy is given."]}, "run_times": {"this_property": ["r²SCAN single point, 2 runs (20 atoms): 15 s (32 k-points) and 25 s (108 k-points) on 4 vCPUs (AMD EPYC).", "r²SCAN single point with band energies, 5 runs (20 atoms, 75 k-points): from 8 s (bands at 15 k-points) to 16 s (bands at 55 k-points) on 16 vCPUs (AMD EPYC), summing to 51 s.", "r²SCAN+SOC single point with band energies (20 atoms, 48 k-points, with a search for the band edges over many further k-points): 28 s on 16 vCPUs (Intel Xeon).", "Together these used 24 vCPU-minutes."]}}